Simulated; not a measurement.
{"formula": "Rb2TlCrBr6", "space_group": "P2_1/c", "property": "electric field gradients and quadrupole couplings", "method": {"name": "r²SCAN+U+rVV10 (U = 1 eV on Cr)", "program": "dft", "known_error": "In our tests on 74 crystals, none a known magnet or with a U, 83 quadrupole couplings lay typically 10% from the measured ones, but small ones can be far off, and in four salts with nearly degenerate d orbitals Fe's Mössbauer splittings were mostly 1.6 to 3 times too large."}, "notes": ["The gradients are for atoms at rest. Vzz is the tensor's principal value of largest size. A coupling is the size of eQVzz/h, for the isotope's tabulated quadrupole moment Q (Stone, IAEA, INDC(NDS)-0833, 2021). A site's number counts its element's sites in the structure's order.", "Spin–orbit coupling is left out, which can move the gradients at and beside Tl. In our tests it moved some heavy elements' by next to nothing, and Bi's in Bi₂Se₃ by over half.", "We haven't compared a gradient at Tl with measurement, so the known error doesn't cover it.", "The gradients are those of the magnetic state, whose order, uneven filling of the orbitals or slight distortion can give a site a gradient or an asymmetry that the structure's symmetry forbids. Where it makes a site's atoms differ, the largest is given. An NQR line leaves out the hyperfine field of that order, which would split it.", "The remaining notes are on the crystal's structure and ground state.", "In our tests on five chlorides and bromides, the gap in r²SCAN with a U was up to 1.5 eV too narrow.", "r²SCAN+U+rVV10 can choose the wrong magnetic order, or give one to a crystal that really has none."], "structure": {"cell": {"a": 7.507, "b": 8.051, "c": 13.411, "beta": 124.46}, "sites": [["Rb", "4e", 0.2829, 0.0763, 0.754], ["Tl", "2a", 0, 0, 0], ["Cr", "2d", 0.5, 0, 0.5], ["Br", "4e", 0.1987, 0.0111, 0.2779], ["Br", "4e", 0.2563, 0.6643, 0.0381], ["Br", "4e", 0.3737, 0.2294, 0.0374]], "relaxed_in": "r²SCAN+U+rVV10 (U = 1 eV on Cr)", "starting_structure": "a calculated one from the Alexandria database"}, "values": {"sites": {"Rb": {"Vzz_1e21_V_per_m2": -1.88, "asymmetry": 0.19, "isotope": "87Rb", "quadrupole_coupling_size_MHz": 6.06, "highest_NQR_line_MHz": 3.05}, "Tl": {"Vzz_1e21_V_per_m2": 2.34, "asymmetry": 0.54}, "Cr": {"Vzz_1e21_V_per_m2": 0.35, "asymmetry": 0.65, "isotope": "53Cr", "quadrupole_coupling_size_MHz": 1.26, "highest_NQR_line_MHz": 0.671}, "Br1": {"Vzz_1e21_V_per_m2": 27.5, "asymmetry": 0.12, "Vzz_axis": "towards a neighbouring Cr", "isotope": "79Br", "quadrupole_coupling_size_MHz": 205, "highest_NQR_line_MHz": 103}, "Br2": {"Vzz_1e21_V_per_m2": 26.7, "asymmetry": 0.02, "Vzz_axis": "towards a neighbouring Cr", "isotope": "79Br", "quadrupole_coupling_size_MHz": 199, "highest_NQR_line_MHz": 99.7}, "Br3": {"Vzz_1e21_V_per_m2": 27.4, "asymmetry": 0.07, "Vzz_axis": "towards a neighbouring Cr", "isotope": "79Br", "quadrupole_coupling_size_MHz": 205, "highest_NQR_line_MHz": 102}}}, "ground_state": {"method": "r²SCAN+U+rVV10", "program": "dft", "energy_above_hull_meV_per_atom": 29, "magnetic_order": "antiferromagnetic"}, "notes_on_the_results": {"notes": ["By Löwdin's projections, Br1's p orbital along the axis of Vzz holds 1.66 electrons, and the two across it 1.93 each on average; Br2's p orbital along the axis of Vzz holds 1.66 electrons, and the two across it 1.92 each on average; Br3's p orbital along the axis of Vzz holds 1.66 electrons, and the two across it 1.92 each on average. These counts move charge from anions to cations, so they compare only between sites with like neighbours, and to about 0.03 electron. In our tests such counts followed large changes of a gradient, but not always those of about 10%."]}, "run_times": {"this_property": ["r²SCAN+U+rVV10 single point with electric field gradients (40 atoms, 32 k-points, spin-polarised): 76 s on 16 vCPUs (Intel Xeon).", "r²SCAN+U+rVV10 single point (40 atoms, 32 k-points, spin-polarised): 2.1 min on 16 vCPUs (Intel Xeon).", "Together these used 54 vCPU-minutes."]}}